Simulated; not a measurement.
{"formula": "PbTiO3", "space_group": "P4mm", "property": "relaxed structure and ground state", "method": {"name": "r²SCANh", "program": "dft", "in_general": "The crystal is relaxed with density functional theory in a plane-wave PAW code, using r²SCANh, a hybrid of r²SCAN with a tenth of exact exchange, with spin. DFT starts from a learned potential's guess (PET-MAD or PET-OMat) where that lies near the starting structure, and from the starting structure too where the guess goes far. A few collinear magnetic orders are tried wherever a moment survives, and the relaxation keeps the starting symmetry unless such an order lowers it. All this is at 0 K, for perfectly ordered crystals, without zero-point energy, spin–orbit coupling, a Hubbard U or long-range dispersion forces. Here r²SCAN relaxes each crystal first and searches its magnetic orders. r²SCANh then relaxes it again on a coarser k-mesh, and its energy is corrected to the usual mesh by the change that r²SCAN shows between the two. That leaves an error of about 2 meV per atom in an insulator, and up to 20 in a metal. Where both functionals give a crystal no moments and a gap of over 0.15 eV, and r²SCAN shows that the coarser mesh displaces its structure, that is corrected in the same way.", "caveats": ["Spin–orbit coupling, which is left out, may narrow this gap. In our tests on 186 insulators with lead, pooled over methods from PBE and r²SCAN to hybrids and G₀W₀, it took 0.3 eV off the gap in the median, and up to 1.4."]}, "values": {"volume_Å3_per_atom": 13.18, "density_g_per_cm3": 7.64, "band_gap_eV": 2.91, "least_direct_gap_eV": 4.0, "magnetic_order": "none"}, "structure": {"cell": {"a": 3.831, "c": 4.491}, "sites": [["Pb", "1a", 0, 0, 0], ["Ti", "1b", 0.5, 0.5, 0.4502], ["O", "1b", 0.5, 0.5, 0.8356], ["O", "2c", 0.5, 0, 0.346]], "relaxed_in": "r²SCANh", "starting_structure": "a measured one from the Crystallography Open Database", "before_relaxation": {"space_group": "P4mm", "cell": {"a": 3.899, "c": 4.15}, "sites": [["Pb", "1a", 0, 0, 0], ["Ti", "1b", 0.5, 0.5, 0.4618], ["O", "1b", 0.5, 0.5, 0.887], ["O", "2c", 0.5, 0, 0.385]]}}, "measured": ["Measured at 298 K: a = 3.899 Å and c = 4.150 Å (Yoshiasa et al., Acta Crystallographica B, 2016; COD 2107521). The relaxed volume is 4.5% larger. In the measured cell, the relaxed fractional coordinates put every atom within 0.12 Å of its measured place."], "notes_on_the_results": {"notes": ["Relaxed PbTiO₃: space group P4mm, 5 atoms in the primitive cell, 13.18 Å³ per atom, 7.64 g/cm³", "Neighbours: Pb has 8 O (4 at 2.47 and 4 at 2.81 Å). Ti has 5 O (1 at 1.73 and 4 at 1.97 Å) [TiO₅ square pyramid]. O1 has 1 Ti at 1.73 Å and 4 Pb at 2.81 Å. O2 has 2 Ti at 1.97 Å (153° apart) and 2 Pb at 2.47 Å. The shortest Pb–Ti distance is 3.38 Å, Pb–Pb 3.83 Å and Ti–Ti 3.83 Å.", "Formation energy: −2.554 eV per atom, from fcc Pb (space group Fm-3m), hcp Ti (space group P6_3/mmc) and O₂ molecules.", "Magnetism: no moments.", "r²SCAN had relaxed the crystal to 13.24 Å³ per atom.", "Band gap (r²SCANh): 2.91 eV, indirect, from X to Z. The least direct gap is 4.00 eV, at a point near k = (0.05, 0.05, 0.5). Spin–orbit coupling, which is left out, may narrow this gap. In our tests on 186 insulators with lead, pooled over methods from PBE and r²SCAN to hybrids and G₀W₀, it took 0.3 eV off the gap in the median, and up to 1.4. On this structure r²SCAN's gap is 2.16 eV, and its least direct gap is 3.19 eV. Here k is in the reciprocal axes of the conventional cell."]}, "run_times": {"this_calculation": ["r²SCAN single point, 3 runs (5 atoms): from 5 s (588 k-points) to 6 s (5×5×5 k-mesh) on 4 vCPUs, summing to 17 s.", "r²SCAN relaxation, 3 runs (5 atoms): from 5 s (150 k-points, 2 steps) to 8 s (588 k-points, 2 steps) on 4 vCPUs (Intel Xeon), summing to 21 s.", "r²SCANh relaxation (5 atoms, 5×5×5 k-mesh, 6 steps): 11 s on 16 vCPUs (AMD EPYC).", "r²SCAN single point with band energies, 4 runs (5 atoms, 150 k-points): from 3 s (bands at 10 k-points) to 11 s (bands at 7 k-points) on 4 vCPUs, summing to 23 s.", "r²SCANh single point with band energies (5 atoms, 180 k-points, bands at 3 k-points): 6 s on 16 vCPUs (AMD EPYC).", "Together these used 8.6 vCPU-minutes."]}}